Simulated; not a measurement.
{"formula": "SrZrSe3", "space_group": "Pnma", "property": "dielectric response", "method": {"name": "r²SCAN perturbation theory for the field, and r²SCAN+rVV10 finite displacements for the vibrations, at 0 K", "program": "dft"}, "notes": ["In our tests on crystals that have gaps under 1.5 eV and no Pb or Bi, the electronic permittivity was up to 40% off.", "The indices and the reflectance, at normal incidence, hold well below the gap and above the vibrations, and the polarisability is by Clausius and Mossotti's relation. A single permittivity is a mean over directions, and the single index and the reflectance follow from the mean electronic permittivity. The principal indices are listed lowest first, and the birefringence is their spread.", "Tensors have x along a and y in the plane of a and b, and a Born tensor is that of the atom at its site's listed position, with a row for each direction of the field. An element's sites are numbered in the structure's order.", "The listed frequencies are harmonic, at Γ and transverse, with each degenerate set given once. Stability away from Γ wasn't calculated."], "caution": "Some of these results are doubtful; see the notes after them.", "values": {"static_permittivity": 26.4, "electronic_permittivity": 8.38, "ionic_permittivity": 18.0, "refractive_index": 2.9, "principal_refractive_indices": [2.764, 2.784, 3.124], "birefringence": 0.361, "reflectance_below_the_gap": 0.237, "electronic_polarisability_Å3_per_formula_unit": 21.9, "static_permittivity_tensor": [[19.1, 0, 0], [0, 43.9, 0], [0, 0, 16.3]], "electronic_permittivity_tensor": [[7.75, 0, 0], [0, 9.76, 0], [0, 0, 7.64]], "born_charges_e": [{"site": "Sr", "mean": 2.75, "tensor": [[2.97, 0, -0.31], [0, 2.19, 0], [0.52, 0, 3.09]]}, {"site": "Zr", "mean": 5.24, "tensor": [[4.1, 0, 0.95], [0, 7.44, 0], [0.92, 0, 4.17]]}, {"site": "Se1", "mean": -2.47, "tensor": [[-2.47, 0, -0.6], [0, -1.82, 0], [-0.65, 0, -3.13]]}, {"site": "Se2", "mean": -2.81, "tensor": [[-2.24, 0, -0.71], [0, -4.3, 0], [-0.7, 0, -1.87]]}, {"site": "Se3", "mean": -2.7, "tensor": [[-2.37, 0, -0.41], [0, -3.5, 0], [-0.54, 0, -2.25]]}], "infrared_active_frequencies_cm-1": [43, 61, 70, 79, 85, 87, 102, 115, 120, 123, 123, 125, 131, 149, 163, 173, 199, 199, 201, 216, 235, 271], "permittivity_that_each_adds": [0.07, 0.89, 2.74, 0.57, 0.03, 0.01, 1.06, 0.77, 7.78, 0.81, 0.07, 1.19, 0.04, 0.04, 0.09, 0.02, 0.1, 0.77, 0.15, 0.05, 0.77, 0.01], "other_optical_frequencies_cm-1": [41, 42, 54, 58, 60, 63, 65, 86, 87, 91, 95, 100, 103, 104, 106, 115, 122, 122, 122, 123, 131, 132, 140, 141, 149, 153, 153, 175, 175, 195, 196, 219, 221, 233, 255], "highest_polar_longitudinal_frequency_cm-1": 276}, "structure": {"cell": {"a": 8.955, "b": 3.968, "c": 14.495}, "sites": [["Sr", "4c", 0.0619, 0.25, 0.1782], ["Zr", "4c", 0.3293, 0.25, 0.9429], ["Se", "4c", 0.2082, 0.25, 0.7813], ["Se", "4c", 0.3398, 0.25, 0.5139], ["Se", "4c", 0.4815, 0.25, 0.108]], "relaxed_in": "r²SCAN+rVV10", "starting_structure": "a calculated one from the Materials Project"}, "ground_state": {"method": "r²SCAN+rVV10", "program": "dft", "energy_above_hull_meV_per_atom": 0, "magnetic_order": "none"}, "notes_on_the_results": {"notes": ["The least direct gap is only 0.39 eV in r²SCAN+rVV10, whose gaps are usually too narrow, so the electronic permittivity and the figures that grow with it may be too large. In our tests r²SCAN's ε∞ was 7% above measurement in GaAs, but 29% in Cu₂O, whose band edge has d states.", "Of the 18.0 that the ions add to the mean permittivity, 7.78 comes from the vibration at 120 cm⁻¹ (kinetic energy 45% Se, 29% Sr and 26% Zr) and 2.74 from that at 70 cm⁻¹ (42% Zr, 32% Sr and 25% Se). The lowest vibration that adds 0.1 or more is at 61 cm⁻¹ (53% Se, 35% Sr and 12% Zr), and adds 0.89. The polar vibrations' mean frequency, weighted by what each adds and taken over inverse squares, is 100 cm⁻¹.", "The lowest optical vibration's kinetic energy is 48% Zr and 47% Se, and the highest one's 60% Zr and 39% Se.", "The structure's symmetry forbids piezoelectricity.", "The remaining notes are on the crystal's structure and ground state.", "In r²SCAN+rVV10, a gap as narrow as this crystal's is often half the real one, or less."], "on_the_method": {"known_error": "In our tests against measurements, in r²SCAN, electronic permittivities over 5, in transition metals' compounds, were typically 16% too high (12 crystals), and static ones from 20 to 40 were 16% off (20, mostly measured at room temperature)."}}, "run_times": {"this_property": ["r²SCAN+rVV10 finite-difference Γ-point phonons with their ground state (20 atoms, 84 k-points): 4.8 min on 16 vCPUs (AMD EPYC).", "r²SCAN DFPT permittivity and Born charges with their ground state (20 atoms, 84 k-points, further k-points of its own for the field's response): 17 min on 4 vCPUs (Intel Xeon Platinum 8488C).", "Together these used 2.4 vCPU-hours."]}}